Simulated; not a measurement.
{"material": "amorphous Si₅₀B₄₅K₅ oxide", "nominal_atomic_percent": {"B": 16.67, "K": 1.85, "O": 62.96, "Si": 18.52}, "how_its_cells_were_made": "The learned potential PET-MAD-S 1.6 cooled 6 melts of about 98 atoms (starting temperature 4100 to 4500 K) at 110 to 120 K/ps, with its pressure corrected to DFT's, to 45% of their starting temperature, and then to 300 K in a few ps. VASP, in r²SCAN+rVV10 without spin, then relaxed each glass's atoms and volume at 0 K. Springs kept the hot anions from pairing. So fast a quench leaves more disorder than a real glass has, and the composition may really crystallise or unmix.", "caution": "Some of these results are doubtful; see the notes after them.", "cell": "Number 5 of 6. One cell's values scatter about the glass's.", "atoms_in_the_cell": {"B": 16, "K": 2, "O": 61, "Si": 18}, "structure": {"method": "A learned potential's quench, last relaxed in r²SCAN+rVV10 by our DFT code.", "cubic_cell_side_angstrom": 11.128, "positions_angstrom": {"B": [[3.03, 3.55, 6.11], [5.42, 9.48, 10.26], [6.32, 1.49, 8.53], [4.81, 3.14, 2.96], [10.4, 0.78, 0.4], [4.7, 5.33, 6.76], [10.1, 3.23, 8.8], [4.07, 8.35, 8.56], [2.29, 6.69, 9.08], [7.72, 8.52, 10.26], [0.09, 6.19, 6.33], [3.36, 10.03, 6.89], [0.81, 7.44, 11.06], [6.14, 7.44, 3.71], [3.81, 6.74, 3.03], [2.65, 2.49, 3.87]], "K": [[8.14, 5.91, 8.17], [10.91, 3.17, 5.34]], "O": [[6.51, 1.35, 9.87], [1.67, 7.49, 10.01], [0.05, 9.76, 5.34], [1.59, 1.79, 3.35], [8.85, 5.94, 1.67], [5.74, 5.71, 7.29], [2.72, 2.93, 9.51], [0.27, 5.5, 2.53], [0.67, 7.47, 6.59], [10.4, 5.53, 7.09], [3.61, 4.93, 6.2], [1.79, 10.98, 1.46], [3.25, 7.3, 8.3], [4.1, 2.6, 6.27], [4.41, 4.39, 2.59], [6.78, 9.49, 10.4], [6.81, 7.41, 2.5], [1.94, 3.43, 7.08], [6.12, 2.87, 2.81], [0.9, 8.46, 0.84], [10.93, 1.43, 1.5], [2.1, 2.56, 0.92], [9.03, 3.65, 9.61], [9.9, 2.35, 7.76], [0.53, 5.66, 5.08], [3.92, 2.21, 3.39], [4.46, 1.99, 0.19], [3.76, 11.06, 6.08], [4.78, 8.39, 9.73], [4.75, 10.59, 10.68], [8.67, 8.62, 9.28], [2.04, 9.71, 7.02], [7.98, 1.26, 3.31], [0.69, 7.86, 3.62], [7.29, 2.15, 7.82], [4.29, 9.34, 7.63], [8.44, 8.72, 6.71], [8.68, 1.28, 5.77], [6.82, 7.76, 4.85], [10.72, 9.49, 7.9], [7.98, 2.84, 1.04], [11.01, 6.45, 0.11], [6.27, 5.45, 0.88], [5.27, 0.94, 7.89], [9.3, 8.34, 4.21], [0.23, 3.56, 9.13], [2.03, 5.39, 8.93], [6.44, 0.71, 1.26], [2.65, 6.31, 3.57], [6.06, 1.12, 5.3], [4.81, 7.18, 3.87], [10.79, 9.97, 2.69], [7.59, 10.24, 4.72], [3.85, 4.51, 0.08], [10.28, 3.99, 0.74], [9.64, 1.52, 10.7], [4.03, 6.68, 1.66], [7.72, 7.42, 11.06], [2.39, 3.4, 4.81], [8.62, 11.04, 8.03], [10.66, 10.59, 0.17]], "Si": [[4.68, 5.26, 1.24], [7.52, 0.71, 4.77], [8.05, 8.76, 5.13], [4.78, 1.18, 6.34], [10.76, 9.0, 3.97], [1.06, 6.3, 3.72], [1.73, 3.85, 8.59], [9.11, 9.5, 7.98], [1.4, 1.4, 1.8], [3.26, 3.01, 11.01], [10.38, 5.51, 1.28], [7.41, 6.56, 1.27], [7.16, 1.9, 2.07], [5.53, 0.84, 11.05], [0.62, 9.06, 6.71], [8.64, 1.4, 7.38], [9.2, 3.04, 11.13], [0.52, 9.94, 1.3]]}}, "density": {"method": "The volume that VASP's r²SCAN+rVV10 gave after the learned potential's quench.", "known_error": "It was 4% from the measured density (root mean square) in 45 oxide glasses and dense films.", "g_per_cm3": 2.09}, "thermal_conductivity": {"method": "Calculated by the harmonic theory of Allen and Feldman, in r²SCAN+rVV10 without spin, by our plane-wave PAW DFT code. That relaxed the cell's atoms again at its volume, to 0.003 eV/Å, and found its force constants by perturbation theory, at 500 eV and Γ. They were interpolated to 4×4×4 wavevectors, with the long-ranged forces of the Born charges. A mode's diffusivity sums its couplings to the others by the heat flux, and we gave that sum's delta function a Gaussian's standard deviation of 1.7 meV, which is four spacings of the lower half of the modes. The modes have Bose–Einstein statistics, and the structure is frozen at every temperature. Anharmonicity, the long free paths of sound waves, any electrons' heat and a film's interfaces are left out.", "known_error": "It usually reads low, and it failed its check on films. For about 55 bulk oxide glasses at room temperature, it gave a median 0.8 of the measured value, and 0.65 to 1.1 for eight in ten. About a quarter of those were measured as diffusivities, which we multiplied by our own heat capacities. For 19 oxide and nitride films the median was 0.8 too, but that range was 0.5 to 1.6, and it predicted the changes between one laboratory's films no better than assuming none. In–Zn and In–Ga–Zn oxides read 0.45 to 0.75, and no oxide of Hf or Zr could be checked. Other temperatures are nearly unchecked, and the cold values can be much lower still, as Si₃N₄'s was at 100 K.", "at_300_k_w_per_m_k": 0.755, "along_x_y_and_z_at_300_k_w_per_m_k": [0.918, 0.647, 0.701], "by_temperature_w_per_m_k": {"100 K": 0.391, "150 K": 0.528, "200 K": 0.626, "250 K": 0.699, "300 K": 0.755, "400 K": 0.837, "500 K": 0.891, "600 K": 0.929}}, "dielectric_response": {"method": "Perturbation theory in r²SCAN+rVV10 by our DFT code, on a shifted 2×2×2 mesh, with the ions' part from the harmonic modes at Γ. One soft mode can dominate that part in a cell.", "known_error": "These weren't themselves checked against measurements. In 356 oxide cells both constants were a median 2% above those of a method in VASP, whose static constant erred by about 25% against measured oxides. That one was 1.6 to 1.8 times too high for five of nine films with much La or Zr, and only 0.4 to 0.6 of the four highest measured constants, those of Nb₂O₅, SrTa₂O₆, LaLuO₃ and a bismuth borate.", "electronic_dielectric_constant": 2.15, "static_dielectric_constant": 3.98, "mean_born_charges_e": {"B": 2.22, "K": 1.2, "O": -1.58, "Si": 3.26}}, "notes_on_the_results": {"caution": ["In this cell, as last relaxed in r²SCAN+rVV10 by our DFT code, boron has only two neighbours within 2 Å at 1 of 16 sites. The learned potential's fast quench often leaves such atoms, which a real glass needn't have. In r²SCAN+rVV10, cells with them typically have a harmonic mode at 1,800 to 2,100 cm⁻¹, which cells without them lack."]}, "run_times": ["r²SCAN+rVV10 relaxation, perturbation theory with a field and Allen–Feldman sums in our DFT code (97 atoms): 390 s on 16 vCPUs (AMD EPYC)."]}